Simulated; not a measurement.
{"formula": "La9In2Ga", "space_group": "P4/mmm", "property": "relaxed structure and formation energy", "method": {"name": "r²SCAN", "program": "dft", "known_error": "On alloys and other crystals with few anions or none in our tests, it missed measured formation enthalpies by 0.05 eV per atom and volumes by 1.5% on average. Its competing phases and elements may have used any of our builds. Put on one zero, their energies agreed within 0.13 meV per atom in nine of ten, but about one magnetic run in fifty ended in another state."}, "notes": ["A learned potential took the relaxation's first steps, and DFT finished it. No distortion of lower symmetry was looked for, except any that an order of spins or orbitals brings, so the crystal may be unstable against one.", "The hull is built from a list of measured and predicted phases of these elements, in the same method. Most of those were relaxed by a learned potential and then loosely by DFT, which in a few left the potential's cell as it was.", "The states at the Fermi level are averaged over about 0.1 eV.", "A label such as La1 counts that element's sites, in the structure's order.", "The formation energy is relative to double hcp La, tetragonal In and α-Ga.", "Our list of phases has no other structure of this formula, so none was compared."], "caution": "Some of these results are doubtful; see the notes after them.", "values": {"formation_energy_eV_per_atom": -0.358, "energy_above_hull_meV_per_atom": 30, "cohesive_energy_eV_per_atom": 3.94, "band_gap_eV": 0.0, "states_at_fermi_level_per_eV_per_atom": 1.27, "unenhanced_sommerfeld_coefficient_mJ_per_K2_per_mol_of_atoms": 2.98, "density_g_per_cm3": 6.73, "volume_Å3_per_atom": 31.87, "magnetic_order": "ferromagnetic", "kind_of_order_is_decided_in_this_method": false, "net_moment_μB_per_formula_unit": 2.05, "dimensions_of_bonding": 3, "is_polar": false, "nearest_neighbours_Å": {"La–Ga": 3.49, "La–La": 3.49, "La–In": 3.56}, "neighbours": {"La1": "8 La at 3.49 Å and 4 Ga at 3.56 Å [cuboctahedron]", "La2": "8 La (4 at 3.56 and 4 at 3.61 Å) and 4 In at 3.59 Å [cuboctahedron]", "La3": "4 In at 3.56 Å and 8 La (4 at 3.58 and 4 at 3.61 Å) [cuboctahedron]", "La4": "8 La (2 at 3.49, 4 at 3.56 and 2 at 3.58 Å), 2 Ga at 3.49 Å and 2 In at 3.60 Å [cuboctahedron]", "In": "12 La (4 at 3.56, 4 at 3.59 and 4 at 3.60 Å) [cuboctahedron]", "Ga": "12 La (8 at 3.49 and 4 at 3.56 Å) [cuboctahedron]"}, "lowest_mixture_of_other_formulas": [{"formula": "La3In", "space_group": "P6_3/mmc", "share_of_atoms": 0.667, "formation_energy_eV_per_atom": -0.392, "structure_is_by_analogy": true}, {"formula": "La3Ga", "space_group": "P2_1/c", "share_of_atoms": 0.333, "formation_energy_eV_per_atom": -0.38, "structure_is_from": "our own calculations"}], "energy_above_that_mixture_meV_per_atom": 30}, "structure": {"cell": {"a": 5.032, "c": 15.101}, "sites": [["La", "1a", 0, 0, 0], ["La", "2e", 0, 0.5, 0.5], ["La", "2g", 0, 0, 0.329], ["La", "4i", 0, 0.5, 0.1602], ["In", "2h", 0.5, 0.5, 0.3308], ["Ga", "1c", 0.5, 0.5, 0]], "relaxed_in": "r²SCAN", "before_relaxation": {"source": "a calculated one from the Alexandria database", "space_group": "P4/mmm", "cell": {"a": 5.028, "c": 15.057}, "sites": [["La", "1a", 0, 0, 0], ["La", "2e", 0, 0.5, 0.5], ["La", "2g", 0, 0, 0.3293], ["La", "4i", 0, 0.5, 0.1603], ["In", "2h", 0.5, 0.5, 0.3307], ["Ga", "1c", 0.5, 0.5, 0]]}}, "notes_on_the_results": {"notes": ["The La₃In in the mixture lies 6 meV per atom below a measured form, which is in space group Pm-3m (COD 1538828).", "The magnetic order is undecided, since the lowest states are too close to rank with confidence. DFT often gives a metal weak moments that the real one lacks, so this one's may not be real."]}, "run_times": {"relaxation_and_ground_state": ["The learned potential PET-MAD, first guess at the structure, which DFT may not use (12 atoms): 14 s on 4 vCPUs (AMD EPYC).", "r²SCAN single point, 71 runs (12 atoms): from 16 s (100 k-points, light settings) to 4.1 min (100 k-points, spin-polarised, light settings) on 4 vCPUs (AMD EPYC), summing to 2.1 h.", "r²SCAN single point, 6 runs (spin-polarised): from 28 s to 66 s (both of those: 24 atoms, 75 k-points, light settings) on 16 vCPUs (AMD EPYC), summing to 4.7 min.", "r²SCAN relaxation, 2 runs (12 atoms, 128 k-points, spin-polarised, 5 steps): 40 to 42 s each on 16 vCPUs (AMD EPYC).", "r²SCAN single point with band energies (12 atoms, 256 k-points, bands at 78 k-points, spin-polarised): 51 s on 16 vCPUs (AMD EPYC).", "Together these used 10 vCPU-hours."]}}